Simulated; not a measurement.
{"material": "amorphous Hf₀.₈Si₀.₂O₁.₂₂N₀.₅₂ on GaN", "family": "amorphous insulators on GaN and silicon carbide", "design": {"channel": "GaN", "host": "Hf", "guest": "Si", "share": 0.2, "nitrogen": 0.3}, "what": "one periodic stack of amorphous Hf₀.₈Si₀.₂O₁.₂₂N₀.₅₂ and GaN(0001), with two interfaces", "formula": "Ga120Hf33H18N144O55Si8", "method": "Quenched from the melt with the learned potential PET-MAD, and partly relaxed in r²SCAN with the channel's inner planes held. The barriers use this stack's line-up, HSE06 edges for the channel, and dielectric-dependent PBE0 edges for the vibrating glass. The channel is two mirrored halves, whose backs are capped with hydrogen and face each other across a gap.", "check_against_measurements": {"summary": "Barriers for holes were compared with 18 photoemission values from three groups, mostly of simple oxides on GaN. A change of insulator within one group's values was 0.63 eV off, against 1.03 eV for predicting no change, but among the metal oxides alone it was hardly better than predicting no change. Barriers for electrons failed the same check (1.6 eV off, no better than no change), and oxynitrides, the interface's own dipole and the other properties are unchecked.", "properties": {"barrier for holes": {"bar": "missed, with an error in a change of 0.63 eV, where 0.5 was allowed and predicting no change gives 1.03", "least_change_taken_as_resolved": "0.65 eV"}}, "failed": {"barrier for electrons": "an error in a change of 1.63 eV, against a bar of 0.50 and 1.60 for predicting no change"}}, "known_limit": "Against 12 measured cases on GaN and SiC, ten of this method's conduction edges were within about 0.8 eV, as often high as low. MgO's was about 3 eV too low, and that of an oxide of Al and Ti 1.5 eV too high. So a change in the barrier for electrons between insulators was no better than predicting none.", "caveats": ["By our own rule, a cell is partly crystallised if its cations' strongest Bragg peak is over half a perfect crystal's. Glassy ones have 0.15 to 0.4 of it, and some lie between.", "The hybrid's gaps of these glasses can miss those of real films by about 2 eV either way. Silica's is 9.9 eV against a measured 8.9 (Afanas'ev and Stesmans, 2000), and MgO's barriers on GaN are 2.3 eV for holes and 0.1 for electrons, against a measured 1.2 and 2.8 (Supardan and colleagues, 2019)."], "against_photoemission": "This very pair wasn't compared. In the check's HfO₂ on GaN, the barrier for holes is 0.31 eV above the median of 2 series of measurements (whose values span 1.3 eV). Nitrogen moves the valence edge, and this design may miss by another amount.", "quench_ps": 13.8, "partly_crystallised": false, "strongest_bragg_peak_of_the_cations": 0.213, "barriers_ev": {"electrons": 1.335, "holes": 0.25}, "r2scan_gap_at_one_k_point_ev": 2.095, "largest_force_left_ev_angstrom": 0.1, "structure_from_learned_potential": {"lattice_angstrom": [[9.567, 5.524, 0.0], [-9.567, 5.524, 0.0], [0.0, 0.0, 44.555]], "sites_fractional": [["Ga", 0.9988, 0.4998, 0.6317], ["Ga", 0.1633, 0.8385, 0.6297], ["Ga", 0.0039, 0.0051, 0.6283], ["Ga", 0.1684, 0.3409, 0.6328], ["Ga", 0.3374, 0.6705, 0.6311], ["Ga", 0.3334, 0.1709, 0.6248], ["Ga", 0.5051, 0.4982, 0.6276], ["Ga", 0.6707, 0.8316, 0.63], ["Ga", 0.5003, 0.9973, 0.6284], ["Ga", 0.6641, 0.3246, 0.6301], ["Ga", 0.8338, 0.6616, 0.6281], ["Ga", 0.8324, 0.1661, 0.6303], ["N", 0.1676, 0.6706, 0.6175], ["N", 0.333, 0.0009, 0.6154], ["N", 0.1673, 0.1747, 0.6141], ["N", 0.3364, 0.5021, 0.617], ["N", 0.5037, 0.8312, 0.6153], ["N", 0.5031, 0.3336, 0.6131], ["N", 0.6679, 0.6662, 0.6146], ["N", 0.834, 1.0, 0.6154], ["N", 0.6668, 0.1617, 0.6143], ["N", 0.8314, 0.4924, 0.6153], ["N", 0.9985, 0.8343, 0.6149], ["N", 0.0016, 0.3339, 0.6164], ["Ga", 0.1664, 0.6667, 0.5724], ["Ga", 0.3333, 0.9994, 0.571], ["Ga", 0.1659, 0.1684, 0.5708], ["Ga", 0.3329, 0.4996, 0.5721], ["Ga", 0.5006, 0.8325, 0.5715], ["Ga", 0.5015, 0.3339, 0.5702], ["Ga", 0.6669, 0.6671, 0.571], ["Ga", 0.833, 0.0002, 0.5715], ["Ga", 0.6672, 0.1664, 0.5711], ["Ga", 0.8331, 0.4981, 0.5716], ["Ga", 0.9999, 0.8336, 0.5711], ["Ga", 0.0005, 0.3333, 0.5723], ["N", 0.0, 0.5, 0.5571], ["N", 0.1667, 0.8333, 0.5571], ["N", 0.0, 0.0, 0.5571], ["N", 0.1667, 0.3333, 0.5571], ["N", 0.3333, 0.6667, 0.5571], ["N", 0.3333, 0.1667, 0.5571], ["N", 0.5, 0.5, 0.5571], ["N", 0.6667, 0.8333, 0.5571], ["N", 0.5, 0.0, 0.5571], ["N", 0.6667, 0.3333, 0.5571], ["N", 0.8333, 0.6667, 0.5571], ["N", 0.8333, 0.1667, 0.5571], ["Ga", 0.0, 0.5, 0.5131], ["Ga", 0.1667, 0.8333, 0.5131], ["Ga", 0.0, 0.0, 0.5131], ["Ga", 0.1667, 0.3333, 0.5131], ["Ga", 0.3333, 0.6667, 0.5131], ["Ga", 0.3333, 0.1667, 0.5131], ["Ga", 0.5, 0.5, 0.5131], ["Ga", 0.6667, 0.8333, 0.5131], ["Ga", 0.5, 0.0, 0.5131], ["Ga", 0.6667, 0.3333, 0.5131], ["Ga", 0.8333, 0.6667, 0.5131], ["Ga", 0.8333, 0.1667, 0.5131], ["N", 0.1667, 0.6667, 0.4988], ["N", 0.3333, 1.0, 0.4988], ["N", 0.1667, 0.1667, 0.4988], ["N", 0.3333, 0.5, 0.4988], ["N", 0.5, 0.8333, 0.4988], ["N", 0.5, 0.3333, 0.4988], ["N", 0.6667, 0.6667, 0.4988], ["N", 0.8333, 1.0, 0.4988], ["N", 0.6667, 0.1667, 0.4988], ["N", 0.8333, 0.5, 0.4988], ["N", 0.0, 0.8333, 0.4988], ["N", 1.0, 0.3333, 0.4988], ["Ga", 0.1667, 0.6667, 0.4549], ["Ga", 0.3333, 1.0, 0.4549], ["Ga", 0.1667, 0.1667, 0.4549], ["Ga", 0.3333, 0.5, 0.4549], ["Ga", 0.5, 0.8333, 0.4549], ["Ga", 0.5, 0.3333, 0.4549], ["Ga", 0.6667, 0.6667, 0.4549], ["Ga", 0.8333, 1.0, 0.4549], ["Ga", 0.6667, 0.1667, 0.4549], ["Ga", 0.8333, 0.5, 0.4549], ["Ga", 0.0, 0.8333, 0.4549], ["Ga", 1.0, 0.3333, 0.4549], ["N", 0.0, 0.5, 0.4405], ["N", 0.1667, 0.8333, 0.4405], ["N", 0.0, 0.0, 0.4405], ["N", 0.1667, 0.3333, 0.4405], ["N", 0.3333, 0.6667, 0.4405], ["N", 0.3333, 0.1667, 0.4405], ["N", 0.5, 0.5, 0.4405], ["N", 0.6667, 0.8333, 0.4405], ["N", 0.5, 0.0, 0.4405], ["N", 0.6667, 0.3333, 0.4405], ["N", 0.8333, 0.6667, 0.4405], ["N", 0.8333, 0.1667, 0.4405], ["Ga", 0.0, 0.5, 0.3966], ["Ga", 0.1667, 0.8333, 0.3966], ["Ga", 0.0, 0.0, 0.3966], ["Ga", 0.1667, 0.3333, 0.3966], ["Ga", 0.3333, 0.6667, 0.3966], ["Ga", 0.3333, 0.1667, 0.3966], ["Ga", 0.5, 0.5, 0.3966], ["Ga", 0.6667, 0.8333, 0.3966], ["Ga", 0.5, 0.0, 0.3966], ["Ga", 0.6667, 0.3333, 0.3966], ["Ga", 0.8333, 0.6667, 0.3966], ["Ga", 0.8333, 0.1667, 0.3966], ["N", 0.1667, 0.6667, 0.3822], ["N", 0.3333, 1.0, 0.3822], ["N", 0.1667, 0.1667, 0.3822], ["N", 0.3333, 0.5, 0.3822], ["N", 0.5, 0.8333, 0.3822], ["N", 0.5, 0.3333, 0.3822], ["N", 0.6667, 0.6667, 0.3822], ["N", 0.8333, 1.0, 0.3822], ["N", 0.6667, 0.1667, 0.3822], ["N", 0.8333, 0.5, 0.3822], ["N", 0.0, 0.8333, 0.3822], ["N", 1.0, 0.3333, 0.3822], ["H", 0.3333, 1.0, 0.3593], ["H", 0.1667, 0.1667, 0.3593], ["H", 0.3333, 0.5, 0.3593], ["H", 0.5, 0.8333, 0.3593], ["H", 0.6667, 0.6667, 0.3593], ["H", 0.6667, 0.1667, 0.3593], ["H", 0.8333, 0.5, 0.3593], ["H", 0.0, 0.8333, 0.3593], ["H", 1.0, 0.3333, 0.3593], ["Ga", 0.0004, 0.4998, 0.0014], ["Ga", 0.1635, 0.8302, 1.0], ["Ga", 1.0, 0.0031, 0.9996], ["Ga", 0.1738, 0.3392, 0.0032], ["Ga", 0.336, 0.6737, 0.0014], ["Ga", 0.3338, 0.1675, 0.995], ["Ga", 0.504, 0.5047, 0.0016], ["Ga", 0.6666, 0.8352, 0.9973], ["Ga", 0.5037, 0.0047, 0.9991], ["Ga", 0.6649, 0.3372, 0.0015], ["Ga", 0.8296, 0.6675, 0.9987], ["Ga", 0.8301, 0.1665, 0.0011], ["N", 0.1671, 0.6688, 0.0154], ["N", 0.3319, 0.0004, 0.0113], ["N", 0.1695, 0.1682, 0.0141], ["N", 0.3356, 0.5076, 0.0152], ["N", 0.5022, 0.8384, 0.0142], ["N", 0.4957, 0.3316, 0.0147], ["N", 0.6691, 0.6718, 0.0149], ["N", 0.8318, 0.0004, 0.0139], ["N", 0.667, 0.1694, 0.015], ["N", 0.8353, 0.5046, 0.014], ["N", 0.9995, 0.8345, 0.0132], ["N", 0.0008, 0.3321, 0.0144], ["Ga", 0.1672, 0.6674, 0.0588], ["Ga", 0.3335, 0.001, 0.0571], ["Ga", 0.1678, 0.1661, 0.0579], ["Ga", 0.3341, 0.5015, 0.059], ["Ga", 0.5013, 0.8345, 0.058], ["Ga", 0.4985, 0.3322, 0.0581], ["Ga", 0.6674, 0.668, 0.0582], ["Ga", 0.8328, 0.9993, 0.0579], ["Ga", 0.6665, 0.1668, 0.0586], ["Ga", 0.8334, 0.5012, 0.0582], ["Ga", 0.9996, 0.8331, 0.0578], ["Ga", 0.9998, 0.3328, 0.0587], ["N", 0.0, 0.5, 0.0727], ["N", 0.1667, 0.8333, 0.0727], ["N", 0.0, 0.0, 0.0727], ["N", 0.1667, 0.3333, 0.0727], ["N", 0.3333, 0.6667, 0.0727], ["N", 0.3333, 0.1667, 0.0727], ["N", 0.5, 0.5, 0.0727], ["N", 0.6667, 0.8333, 0.0727], ["N", 0.5, 0.0, 0.0727], ["N", 0.6667, 0.3333, 0.0727], ["N", 0.8333, 0.6667, 0.0727], ["N", 0.8333, 0.1667, 0.0727], ["Ga", 0.0, 0.5, 0.1166], ["Ga", 0.1667, 0.8333, 0.1166], ["Ga", 0.0, 0.0, 0.1166], ["Ga", 0.1667, 0.3333, 0.1166], ["Ga", 0.3333, 0.6667, 0.1166], ["Ga", 0.3333, 0.1667, 0.1166], ["Ga", 0.5, 0.5, 0.1166], ["Ga", 0.6667, 0.8333, 0.1166], ["Ga", 0.5, 0.0, 0.1166], ["Ga", 0.6667, 0.3333, 0.1166], ["Ga", 0.8333, 0.6667, 0.1166], ["Ga", 0.8333, 0.1667, 0.1166], ["N", 0.1667, 0.6667, 0.131], ["N", 0.3333, 1.0, 0.131], ["N", 0.1667, 0.1667, 0.131], ["N", 0.3333, 0.5, 0.131], ["N", 0.5, 0.8333, 0.131], ["N", 0.5, 0.3333, 0.131], ["N", 0.6667, 0.6667, 0.131], ["N", 0.8333, 1.0, 0.131], ["N", 0.6667, 0.1667, 0.131], ["N", 0.8333, 0.5, 0.131], ["N", 0.0, 0.8333, 0.131], ["N", 1.0, 0.3333, 0.131], ["Ga", 0.1667, 0.6667, 0.1749], ["Ga", 0.3333, 1.0, 0.1749], ["Ga", 0.1667, 0.1667, 0.1749], ["Ga", 0.3333, 0.5, 0.1749], ["Ga", 0.5, 0.8333, 0.1749], ["Ga", 0.5, 0.3333, 0.1749], ["Ga", 0.6667, 0.6667, 0.1749], ["Ga", 0.8333, 1.0, 0.1749], ["Ga", 0.6667, 0.1667, 0.1749], ["Ga", 0.8333, 0.5, 0.1749], ["Ga", 0.0, 0.8333, 0.1749], ["Ga", 1.0, 0.3333, 0.1749], ["N", 0.0, 0.5, 0.1892], ["N", 0.1667, 0.8333, 0.1892], ["N", 0.0, 0.0, 0.1892], ["N", 0.1667, 0.3333, 0.1892], ["N", 0.3333, 0.6667, 0.1892], ["N", 0.3333, 0.1667, 0.1892], ["N", 0.5, 0.5, 0.1892], ["N", 0.6667, 0.8333, 0.1892], ["N", 0.5, 0.0, 0.1892], ["N", 0.6667, 0.3333, 0.1892], ["N", 0.8333, 0.6667, 0.1892], ["N", 0.8333, 0.1667, 0.1892], ["Ga", 0.0, 0.5, 0.2332], ["Ga", 0.1667, 0.8333, 0.2332], ["Ga", 0.0, 0.0, 0.2332], ["Ga", 0.1667, 0.3333, 0.2332], ["Ga", 0.3333, 0.6667, 0.2332], ["Ga", 0.3333, 0.1667, 0.2332], ["Ga", 0.5, 0.5, 0.2332], ["Ga", 0.6667, 0.8333, 0.2332], ["Ga", 0.5, 0.0, 0.2332], ["Ga", 0.6667, 0.3333, 0.2332], ["Ga", 0.8333, 0.6667, 0.2332], ["Ga", 0.8333, 0.1667, 0.2332], ["N", 0.1667, 0.6667, 0.2475], ["N", 0.3333, 1.0, 0.2475], ["N", 0.1667, 0.1667, 0.2475], ["N", 0.3333, 0.5, 0.2475], ["N", 0.5, 0.8333, 0.2475], ["N", 0.5, 0.3333, 0.2475], ["N", 0.6667, 0.6667, 0.2475], ["N", 0.8333, 1.0, 0.2475], ["N", 0.6667, 0.1667, 0.2475], ["N", 0.8333, 0.5, 0.2475], ["N", 0.0, 0.8333, 0.2475], ["N", 1.0, 0.3333, 0.2475], ["H", 0.3333, 1.0, 0.2704], ["H", 0.1667, 0.1667, 0.2704], ["H", 0.3333, 0.5, 0.2704], ["H", 0.5, 0.8333, 0.2704], ["H", 0.6667, 0.6667, 0.2704], ["H", 0.6667, 0.1667, 0.2704], ["H", 0.8333, 0.5, 0.2704], ["H", 0.0, 0.8333, 0.2704], ["H", 1.0, 0.3333, 0.2704], ["N", 0.5988, 0.2604, 0.6696], ["Hf", 0.9429, 0.7827, 0.7526], ["N", 0.1409, 0.3984, 0.809], ["O", 0.8187, 0.687, 0.9565], ["O", 0.507, 0.5792, 0.7174], ["O", 0.1488, 0.6769, 0.8518], ["O", 0.8405, 0.1808, 0.958], ["O", 0.0009, 0.4815, 0.6725], ["N", 0.1855, 0.1036, 0.7153], ["O", 0.5399, 0.4769, 0.6696], ["O", 0.0349, 0.9454, 0.7776], ["N", 0.4743, 0.6797, 0.9044], ["N", 0.4957, 0.8749, 0.8408], ["Hf", 0.6263, 0.6558, 0.9318], ["O", 0.8371, 0.8366, 0.9058], ["Hf", 0.5074, 0.0405, 0.8677], ["O", 0.3189, 0.7114, 0.9589], ["O", 0.6857, 0.9807, 0.7221], ["Hf", 0.6865, 0.4125, 0.8222], ["O", 0.8558, 0.3878, 0.7992], ["N", 0.4927, 0.5022, 0.96], ["Si", 0.3561, 0.3581, 0.9472], ["O", 0.3739, 0.8683, 0.8954], ["O", 0.5305, 0.0216, 0.9573], ["Hf", 0.6133, 0.1146, 0.6981], ["Hf", 0.3173, 0.1628, 0.8198], ["Hf", 0.706, 0.6555, 0.6961], ["O", 0.2454, 0.4599, 0.8723], ["O", 0.828, 0.6408, 0.6682], ["N", 0.0016, 0.0133, 0.9568], ["O", 0.9808, 0.1729, 0.7224], ["Hf", 0.8146, 0.9974, 0.8843], ["Hf", 0.9631, 0.5074, 0.8868], ["O", 0.4749, 0.7743, 0.7755], ["Hf", 0.7843, 0.1738, 0.8128], ["O", 0.6713, 0.3339, 0.961], ["O", 0.9167, 0.8475, 0.7098], ["Hf", 0.3155, 0.5386, 0.7067], ["O", 0.2705, 0.2384, 0.8642], ["Hf", 0.9557, 0.3301, 0.7], ["N", 0.4382, 0.6177, 0.8364], ["Hf", 0.4144, 0.8941, 0.7982], ["O", 0.7508, 0.7783, 0.7563], ["Hf", 0.4382, 0.4647, 0.8679], ["O", 0.828, 0.6432, 0.7868], ["O", 0.7056, 0.8227, 0.6721], ["Si", 0.7022, 0.6821, 0.7929], ["Hf", 0.3368, 0.6802, 0.8746], ["N", 0.3324, 0.1945, 0.9522], ["Hf", 0.4818, 0.4226, 0.7512], ["O", 0.0049, 0.1647, 0.8986], ["Hf", 0.1024, 0.2794, 0.8512], ["O", 0.731, 0.5424, 0.7294], ["O", 0.1237, 0.7791, 0.9559], ["Hf", 0.0533, 0.5192, 0.8184], ["O", 0.3638, 0.3625, 0.9104], ["O", 0.8512, 0.5305, 0.8516], ["O", 0.6609, 0.0248, 0.9014], ["O", 0.683, 0.601, 0.8294], ["Hf", 0.3082, 0.8388, 0.6986], ["O", 0.0427, 0.5091, 0.9613], ["O", 0.1565, 0.967, 0.9049], ["O", 0.3301, 0.2221, 0.6664], ["Hf", 0.9407, 0.9844, 0.8127], ["Hf", 0.6785, 0.2065, 0.9341], ["N", 0.2062, 0.6558, 0.7878], ["Hf", 0.14, 0.8565, 0.8662], ["O", 0.6923, 0.8108, 0.8634], ["O", 0.968, 0.6993, 0.8959], ["N", 0.1764, 0.3465, 0.6794], ["O", 0.4635, 0.2917, 0.7172], ["O", 0.2006, 0.345, 0.9588], ["Hf", 0.8098, 0.6975, 0.8665], ["N", 0.8801, 0.1008, 0.8443], ["O", 0.9962, 0.6279, 0.7511], ["Si", 0.1779, 0.1926, 0.6851], ["O", 0.5398, 0.5689, 0.7832], ["Hf", 0.0138, 0.1884, 0.9422], ["O", 0.1637, 0.8726, 0.6728], ["N", 0.4336, 0.0128, 0.7244], ["N", 0.2529, 0.6691, 0.7256], ["O", 0.4788, 0.9579, 0.6694], ["Si", 0.0889, 0.9407, 0.6973], ["Hf", 0.8442, 0.0073, 0.6948], ["Si", 0.4929, 0.3156, 0.6813], ["O", 0.6521, 0.2192, 0.841], ["N", 0.6363, 0.8187, 0.9557], ["Hf", 0.3093, 0.0717, 0.7456], ["O", 0.1547, 0.6136, 0.9103], ["Hf", 0.6869, 0.9342, 0.7662], ["O", 0.9917, 0.3897, 0.8561], ["Si", 0.1314, 0.6, 0.7524], ["O", 0.1446, 0.8696, 0.7269], ["N", 0.8849, 0.1079, 0.7819], ["Si", 0.5846, 0.7839, 0.8353], ["Hf", 0.3282, 0.1586, 0.9053], ["O", 0.3105, 0.9986, 0.7895], ["O", 0.358, 0.2385, 0.7747], ["N", 0.6118, 0.0464, 0.7891], ["Hf", 0.4997, 0.8477, 0.9318], ["O", 0.8314, 0.3476, 0.9086], ["N", 0.8141, 0.1527, 0.6733], ["Hf", 0.0732, 0.2779, 0.7631], ["O", 0.4853, 0.3459, 0.8346], ["O", 0.5162, 0.1729, 0.9031], ["Hf", 0.342, 0.5647, 0.7907], ["O", 0.1344, 0.1598, 0.8168], ["Si", 0.158, 0.6516, 0.946], ["Hf", 0.9859, 0.8438, 0.9344], ["O", 0.3449, 0.678, 0.6728], ["N", 0.9841, 0.8679, 0.8457], ["O", 0.63, 0.5526, 0.8903], ["N", 0.3284, 0.0262, 0.8517], ["N", 0.0389, 0.0382, 0.6702], ["O", 0.6317, 0.374, 0.7775], ["N", 0.711, 0.8321, 0.8074], ["Hf", 0.808, 0.4368, 0.7528], ["N", 0.0225, 0.4194, 0.7463], ["O", 0.7669, 0.2905, 0.7219], ["N", 0.2886, 0.429, 0.7525]]}, "structure_after_r2scan": {"lattice_angstrom": [[9.567, 5.524, 0.0], [-9.567, 5.524, 0.0], [0.0, 0.0, 44.555]], "sites_fractional": [["Ga", 0.9989, 0.4979, 0.6317], ["Ga", 0.1628, 0.8366, 0.6301], ["Ga", 0.0035, 0.0028, 0.6288], ["Ga", 0.1685, 0.3388, 0.6333], ["Ga", 0.3377, 0.6688, 0.6316], ["Ga", 0.3331, 0.1694, 0.6252], ["Ga", 0.5051, 0.4962, 0.628], ["Ga", 0.6708, 0.8299, 0.6305], ["Ga", 0.4999, 0.9959, 0.6292], ["Ga", 0.6636, 0.3223, 0.6305], ["Ga", 0.8332, 0.6594, 0.6282], ["Ga", 0.8321, 0.1647, 0.6307], ["N", 0.168, 0.6694, 0.6176], ["N", 0.3326, 0.9995, 0.6156], ["N", 0.1671, 0.1729, 0.6144], ["N", 0.3364, 0.5004, 0.6172], ["N", 0.5039, 0.8301, 0.6157], ["N", 0.5028, 0.332, 0.6132], ["N", 0.6674, 0.6643, 0.6148], ["N", 0.834, 0.9984, 0.6156], ["N", 0.6662, 0.1597, 0.6145], ["N", 0.8313, 0.4905, 0.6154], ["N", 0.9982, 0.8324, 0.615], ["N", 0.0021, 0.3324, 0.6165], ["Ga", 0.1665, 0.6667, 0.5726], ["Ga", 0.3334, 0.9994, 0.5713], ["Ga", 0.1659, 0.1685, 0.5711], ["Ga", 0.3329, 0.4995, 0.5724], ["Ga", 0.5008, 0.8326, 0.5719], ["Ga", 0.5015, 0.3339, 0.5704], ["Ga", 0.6668, 0.667, 0.5712], ["Ga", 0.833, 0.0001, 0.5719], ["Ga", 0.6671, 0.1662, 0.5714], ["Ga", 0.8331, 0.4978, 0.5718], ["Ga", 0.9998, 0.8334, 0.5713], ["Ga", 0.0005, 0.333, 0.5725], ["N", 0.0, 0.5, 0.5571], ["N", 0.1667, 0.8333, 0.5571], ["N", 0.0, 0.0, 0.5571], ["N", 0.1667, 0.3333, 0.5571], ["N", 0.3333, 0.6667, 0.5571], ["N", 0.3333, 0.1667, 0.5571], ["N", 0.5, 0.5, 0.5571], ["N", 0.6667, 0.8333, 0.5571], ["N", 0.5, 0.0, 0.5571], ["N", 0.6667, 0.3333, 0.5571], ["N", 0.8333, 0.6667, 0.5571], ["N", 0.8333, 0.1667, 0.5571], ["Ga", 0.0, 0.5, 0.5131], ["Ga", 0.1667, 0.8333, 0.5131], ["Ga", 0.0, 0.0, 0.5131], ["Ga", 0.1667, 0.3333, 0.5131], ["Ga", 0.3333, 0.6667, 0.5131], ["Ga", 0.3333, 0.1667, 0.5131], ["Ga", 0.5, 0.5, 0.5131], ["Ga", 0.6667, 0.8333, 0.5131], ["Ga", 0.5, 0.0, 0.5131], ["Ga", 0.6667, 0.3333, 0.5131], ["Ga", 0.8333, 0.6667, 0.5131], ["Ga", 0.8333, 0.1667, 0.5131], ["N", 0.1667, 0.6667, 0.4988], ["N", 0.3333, 1.0, 0.4988], ["N", 0.1667, 0.1667, 0.4988], ["N", 0.3333, 0.5, 0.4988], ["N", 0.5, 0.8333, 0.4988], ["N", 0.5, 0.3333, 0.4988], ["N", 0.6667, 0.6667, 0.4988], ["N", 0.8333, 1.0, 0.4988], ["N", 0.6667, 0.1667, 0.4988], ["N", 0.8333, 0.5, 0.4988], ["N", 0.0, 0.8333, 0.4988], ["N", 1.0, 0.3333, 0.4988], ["Ga", 0.1667, 0.6667, 0.4549], ["Ga", 0.3333, 1.0, 0.4549], ["Ga", 0.1667, 0.1667, 0.4549], ["Ga", 0.3333, 0.5, 0.4549], ["Ga", 0.5, 0.8333, 0.4549], ["Ga", 0.5, 0.3333, 0.4549], ["Ga", 0.6667, 0.6667, 0.4549], ["Ga", 0.8333, 1.0, 0.4549], ["Ga", 0.6667, 0.1667, 0.4549], ["Ga", 0.8333, 0.5, 0.4549], ["Ga", 0.0, 0.8333, 0.4549], ["Ga", 1.0, 0.3333, 0.4549], ["N", 0.0, 0.5, 0.4405], ["N", 0.1667, 0.8333, 0.4405], ["N", 0.0, 0.0, 0.4405], ["N", 0.1667, 0.3333, 0.4405], ["N", 0.3333, 0.6667, 0.4405], ["N", 0.3333, 0.1667, 0.4405], ["N", 0.5, 0.5, 0.4405], ["N", 0.6667, 0.8333, 0.4405], ["N", 0.5, 0.0, 0.4405], ["N", 0.6667, 0.3333, 0.4405], ["N", 0.8333, 0.6667, 0.4405], ["N", 0.8333, 0.1667, 0.4405], ["Ga", 0.0, 0.5, 0.3966], ["Ga", 0.1667, 0.8333, 0.3966], ["Ga", 0.0, 0.0, 0.3966], ["Ga", 0.1667, 0.3333, 0.3966], ["Ga", 0.3333, 0.6667, 0.3966], ["Ga", 0.3333, 0.1667, 0.3966], ["Ga", 0.5, 0.5, 0.3966], ["Ga", 0.6667, 0.8333, 0.3966], ["Ga", 0.5, 0.0, 0.3966], ["Ga", 0.6667, 0.3333, 0.3966], ["Ga", 0.8333, 0.6667, 0.3966], ["Ga", 0.8333, 0.1667, 0.3966], ["N", 0.1667, 0.6667, 0.3822], ["N", 0.3333, 1.0, 0.3822], ["N", 0.1667, 0.1667, 0.3822], ["N", 0.3333, 0.5, 0.3822], ["N", 0.5, 0.8333, 0.3822], ["N", 0.5, 0.3333, 0.3822], ["N", 0.6667, 0.6667, 0.3822], ["N", 0.8333, 1.0, 0.3822], ["N", 0.6667, 0.1667, 0.3822], ["N", 0.8333, 0.5, 0.3822], ["N", 0.0, 0.8333, 0.3822], ["N", 1.0, 0.3333, 0.3822], ["H", 0.3333, 1.0, 0.3593], ["H", 0.1667, 0.1667, 0.3593], ["H", 0.3333, 0.5, 0.3593], ["H", 0.5, 0.8333, 0.3593], ["H", 0.6667, 0.6667, 0.3593], ["H", 0.6667, 0.1667, 0.3593], ["H", 0.8333, 0.5, 0.3593], ["H", 0.0, 0.8333, 0.3593], ["H", 1.0, 0.3333, 0.3593], ["Ga", 0.9988, 0.4985, 0.0016], ["Ga", 0.1623, 0.8289, 0.9999], ["Ga", 0.999, 0.0028, 0.9995], ["Ga", 0.173, 0.3388, 0.0031], ["Ga", 0.3342, 0.6728, 0.0014], ["Ga", 0.3326, 0.1668, 0.9952], ["Ga", 0.5031, 0.5039, 0.0016], ["Ga", 0.6651, 0.8342, 0.997], ["Ga", 0.5021, 0.0037, 0.999], ["Ga", 0.6637, 0.3363, 0.0012], ["Ga", 0.8284, 0.6667, 0.9988], ["Ga", 0.8287, 0.1654, 0.0011], ["N", 0.1656, 0.6677, 0.0155], ["N", 0.3304, 0.9994, 0.0115], ["N", 0.1687, 0.1681, 0.0143], ["N", 0.3347, 0.5072, 0.0152], ["N", 0.5007, 0.8375, 0.0142], ["N", 0.4951, 0.3309, 0.0148], ["N", 0.668, 0.6711, 0.0149], ["N", 0.8304, 0.9994, 0.014], ["N", 0.6657, 0.1686, 0.015], ["N", 0.8341, 0.5037, 0.0141], ["N", 0.9987, 0.8339, 0.0133], ["N", 1.0, 0.3313, 0.0145], ["Ga", 0.167, 0.6674, 0.0588], ["Ga", 0.3333, 0.0008, 0.0569], ["Ga", 0.1676, 0.1661, 0.0579], ["Ga", 0.334, 0.5015, 0.0589], ["Ga", 0.5012, 0.8345, 0.0579], ["Ga", 0.4985, 0.3321, 0.058], ["Ga", 0.6673, 0.668, 0.0581], ["Ga", 0.8325, 0.9991, 0.0578], ["Ga", 0.6664, 0.1667, 0.0585], ["Ga", 0.8332, 0.5011, 0.0581], ["Ga", 0.9995, 0.8332, 0.0576], ["Ga", 0.9998, 0.3326, 0.0586], ["N", 0.0, 0.5, 0.0727], ["N", 0.1667, 0.8333, 0.0727], ["N", 0.0, 0.0, 0.0727], ["N", 0.1667, 0.3333, 0.0727], ["N", 0.3333, 0.6667, 0.0727], ["N", 0.3333, 0.1667, 0.0727], ["N", 0.5, 0.5, 0.0727], ["N", 0.6667, 0.8333, 0.0727], ["N", 0.5, 0.0, 0.0727], ["N", 0.6667, 0.3333, 0.0727], ["N", 0.8333, 0.6667, 0.0727], ["N", 0.8333, 0.1667, 0.0727], ["Ga", 0.0, 0.5, 0.1166], ["Ga", 0.1667, 0.8333, 0.1166], ["Ga", 0.0, 0.0, 0.1166], ["Ga", 0.1667, 0.3333, 0.1166], ["Ga", 0.3333, 0.6667, 0.1166], ["Ga", 0.3333, 0.1667, 0.1166], ["Ga", 0.5, 0.5, 0.1166], ["Ga", 0.6667, 0.8333, 0.1166], ["Ga", 0.5, 0.0, 0.1166], ["Ga", 0.6667, 0.3333, 0.1166], ["Ga", 0.8333, 0.6667, 0.1166], ["Ga", 0.8333, 0.1667, 0.1166], ["N", 0.1667, 0.6667, 0.131], ["N", 0.3333, 1.0, 0.131], ["N", 0.1667, 0.1667, 0.131], ["N", 0.3333, 0.5, 0.131], ["N", 0.5, 0.8333, 0.131], ["N", 0.5, 0.3333, 0.131], ["N", 0.6667, 0.6667, 0.131], ["N", 0.8333, 1.0, 0.131], ["N", 0.6667, 0.1667, 0.131], ["N", 0.8333, 0.5, 0.131], ["N", 0.0, 0.8333, 0.131], ["N", 1.0, 0.3333, 0.131], ["Ga", 0.1667, 0.6667, 0.1749], ["Ga", 0.3333, 1.0, 0.1749], ["Ga", 0.1667, 0.1667, 0.1749], ["Ga", 0.3333, 0.5, 0.1749], ["Ga", 0.5, 0.8333, 0.1749], ["Ga", 0.5, 0.3333, 0.1749], ["Ga", 0.6667, 0.6667, 0.1749], ["Ga", 0.8333, 1.0, 0.1749], ["Ga", 0.6667, 0.1667, 0.1749], ["Ga", 0.8333, 0.5, 0.1749], ["Ga", 0.0, 0.8333, 0.1749], ["Ga", 1.0, 0.3333, 0.1749], ["N", 0.0, 0.5, 0.1892], ["N", 0.1667, 0.8333, 0.1892], ["N", 0.0, 0.0, 0.1892], ["N", 0.1667, 0.3333, 0.1892], ["N", 0.3333, 0.6667, 0.1892], ["N", 0.3333, 0.1667, 0.1892], ["N", 0.5, 0.5, 0.1892], ["N", 0.6667, 0.8333, 0.1892], ["N", 0.5, 0.0, 0.1892], ["N", 0.6667, 0.3333, 0.1892], ["N", 0.8333, 0.6667, 0.1892], ["N", 0.8333, 0.1667, 0.1892], ["Ga", 0.0, 0.5, 0.2332], ["Ga", 0.1667, 0.8333, 0.2332], ["Ga", 0.0, 0.0, 0.2332], ["Ga", 0.1667, 0.3333, 0.2332], ["Ga", 0.3333, 0.6667, 0.2332], ["Ga", 0.3333, 0.1667, 0.2332], ["Ga", 0.5, 0.5, 0.2332], ["Ga", 0.6667, 0.8333, 0.2332], ["Ga", 0.5, 0.0, 0.2332], ["Ga", 0.6667, 0.3333, 0.2332], ["Ga", 0.8333, 0.6667, 0.2332], ["Ga", 0.8333, 0.1667, 0.2332], ["N", 0.1667, 0.6667, 0.2475], ["N", 0.3333, 1.0, 0.2475], ["N", 0.1667, 0.1667, 0.2475], ["N", 0.3333, 0.5, 0.2475], ["N", 0.5, 0.8333, 0.2475], ["N", 0.5, 0.3333, 0.2475], ["N", 0.6667, 0.6667, 0.2475], ["N", 0.8333, 1.0, 0.2475], ["N", 0.6667, 0.1667, 0.2475], ["N", 0.8333, 0.5, 0.2475], ["N", 0.0, 0.8333, 0.2475], ["N", 1.0, 0.3333, 0.2475], ["H", 0.3333, 1.0, 0.2704], ["H", 0.1667, 0.1667, 0.2704], ["H", 0.3333, 0.5, 0.2704], ["H", 0.5, 0.8333, 0.2704], ["H", 0.6667, 0.6667, 0.2704], ["H", 0.6667, 0.1667, 0.2704], ["H", 0.8333, 0.5, 0.2704], ["H", 0.0, 0.8333, 0.2704], ["H", 1.0, 0.3333, 0.2704], ["N", 0.5977, 0.2561, 0.6697], ["Hf", 0.9404, 0.7751, 0.7529], ["N", 0.1396, 0.3935, 0.8095], ["O", 0.8166, 0.6848, 0.9571], ["O", 0.5075, 0.5748, 0.7178], ["O", 0.1449, 0.671, 0.8524], ["O", 0.8379, 0.178, 0.9583], ["O", 0.9979, 0.4763, 0.6723], ["N", 0.1849, 0.099, 0.7157], ["O", 0.5392, 0.4737, 0.6699], ["O", 0.0331, 0.937, 0.7782], ["N", 0.4721, 0.6774, 0.9049], ["N", 0.4934, 0.8697, 0.8416], ["Hf", 0.6234, 0.6527, 0.9318], ["O", 0.8339, 0.8318, 0.9062], ["Hf", 0.5047, 0.0373, 0.8682], ["O", 0.3161, 0.7085, 0.9592], ["O", 0.684, 0.9771, 0.7224], ["Hf", 0.6837, 0.4079, 0.8222], ["O", 0.8531, 0.3837, 0.7997], ["N", 0.491, 0.4996, 0.9602], ["Si", 0.3545, 0.3548, 0.9474], ["O", 0.3695, 0.8637, 0.8958], ["O", 0.5278, 0.0193, 0.9575], ["Hf", 0.6101, 0.1101, 0.6992], ["Hf", 0.3142, 0.1575, 0.8206], ["Hf", 0.7068, 0.6526, 0.6967], ["O", 0.2433, 0.4562, 0.8727], ["O", 0.8268, 0.6384, 0.6681], ["N", 1.0, 0.0125, 0.9569], ["O", 0.9789, 0.1695, 0.7226], ["Hf", 0.8102, 0.9928, 0.8848], ["Hf", 0.9603, 0.5032, 0.8869], ["O", 0.4743, 0.7693, 0.776], ["Hf", 0.7836, 0.17, 0.8133], ["O", 0.6706, 0.3322, 0.961], ["O", 0.9156, 0.844, 0.7102], ["Hf", 0.3161, 0.5347, 0.7073], ["O", 0.2694, 0.2359, 0.8646], ["Hf", 0.9544, 0.3277, 0.7005], ["N", 0.4361, 0.6132, 0.8369], ["Hf", 0.4135, 0.8879, 0.7987], ["O", 0.7488, 0.7722, 0.7567], ["Hf", 0.4364, 0.4606, 0.8682], ["O", 0.8235, 0.6353, 0.7872], ["O", 0.7056, 0.8199, 0.6722], ["Si", 0.6995, 0.6771, 0.793], ["Hf", 0.3347, 0.6758, 0.8747], ["N", 0.3313, 0.1916, 0.9525], ["Hf", 0.4775, 0.4156, 0.7518], ["O", 0.0006, 0.1586, 0.8995], ["Hf", 0.0996, 0.2751, 0.8516], ["O", 0.7402, 0.5436, 0.7292], ["O", 0.1213, 0.7761, 0.9563], ["Hf", 0.0511, 0.515, 0.8186], ["O", 0.3606, 0.3584, 0.9108], ["O", 0.8463, 0.5237, 0.8522], ["O", 0.657, 0.0212, 0.9017], ["O", 0.6794, 0.5957, 0.8298], ["Hf", 0.3052, 0.8335, 0.6992], ["O", 0.0403, 0.5062, 0.9616], ["O", 0.1534, 0.964, 0.9058], ["O", 0.3298, 0.219, 0.6668], ["Hf", 0.9397, 0.9774, 0.8134], ["Hf", 0.6756, 0.204, 0.934], ["N", 0.2064, 0.6512, 0.7883], ["Hf", 0.1386, 0.8514, 0.8674], ["O", 0.6905, 0.8062, 0.8638], ["O", 0.9644, 0.6944, 0.8966], ["N", 0.1754, 0.3426, 0.6797], ["O", 0.4658, 0.2894, 0.7175], ["O", 0.1989, 0.3423, 0.9592], ["Hf", 0.8067, 0.6919, 0.8668], ["N", 0.8772, 0.0942, 0.845], ["O", 0.9965, 0.6232, 0.7529], ["Si", 0.1773, 0.1887, 0.6857], ["O", 0.5372, 0.5626, 0.7835], ["Hf", 0.0118, 0.1874, 0.9424], ["O", 0.1612, 0.8678, 0.6729], ["N", 0.4301, 0.0065, 0.7252], ["N", 0.25, 0.6632, 0.7258], ["O", 0.4768, 0.9553, 0.6699], ["Si", 0.0872, 0.9365, 0.6976], ["Hf", 0.8426, 0.0044, 0.6955], ["Si", 0.493, 0.3127, 0.6816], ["O", 0.6477, 0.2133, 0.8411], ["N", 0.635, 0.8177, 0.9555], ["Hf", 0.3051, 0.0642, 0.7468], ["O", 0.1516, 0.6105, 0.9107], ["Hf", 0.6853, 0.9295, 0.7666], ["O", 0.9886, 0.3847, 0.8562], ["Si", 0.1308, 0.5952, 0.753], ["O", 0.1424, 0.8639, 0.727], ["N", 0.883, 0.1021, 0.7824], ["Si", 0.583, 0.7793, 0.8357], ["Hf", 0.3248, 0.1545, 0.9052], ["O", 0.3108, 0.9941, 0.7907], ["O", 0.3516, 0.2328, 0.7751], ["N", 0.6107, 0.0408, 0.7897], ["Hf", 0.4967, 0.8459, 0.9317], ["O", 0.8319, 0.3436, 0.9091], ["N", 0.8145, 0.1494, 0.6735], ["Hf", 0.0706, 0.2719, 0.7636], ["O", 0.4824, 0.3414, 0.8345], ["O", 0.5136, 0.1694, 0.9036], ["Hf", 0.3408, 0.5597, 0.7914], ["O", 0.1309, 0.1535, 0.8177], ["Si", 0.1554, 0.6487, 0.9462], ["Hf", 0.9822, 0.8405, 0.9345], ["O", 0.3429, 0.6731, 0.6731], ["N", 0.9824, 0.8605, 0.8463], ["O", 0.627, 0.5482, 0.8908], ["N", 0.3248, 0.0234, 0.853], ["N", 0.0385, 0.0346, 0.6706], ["O", 0.6284, 0.3674, 0.7773], ["N", 0.709, 0.8267, 0.8078], ["Hf", 0.8071, 0.4317, 0.7533], ["N", 0.021, 0.4146, 0.7467], ["O", 0.7645, 0.2859, 0.7221], ["N", 0.2868, 0.4254, 0.7524]]}, "definitions": "The barrier for holes is the channel's valence edge less the insulator's, and that for electrons is the insulator's conduction edge less the channel's. By our own rule, the glass's valence edge passes over one filled level for every 20 anions, which in oxides usually puts it 0.2 to 0.7 eV under the highest, and with nitrogen can put it further. Its conduction edge passes over up to as many empty levels that are spread over fewer than ten atoms.", "run_times": ["r²SCAN and HSE06 on the channel's crystal (4 atoms): 11 s on 16 vCPUs (Intel Xeon).", "melt, quench and vibrations of the glass with PET-MAD, 6 runs (107 atoms): 1,680 to 2,233 s each on 4 vCPUs (AMD EPYC).", "r²SCAN relaxation of the glass in the DFT code, 6 runs (107 atoms): 261 to 727 s each on 16 vCPUs (AMD EPYC, Intel Xeon).", "levels of the glass in the DFT code, once with HSE06 and twice with dielectric-dependent PBE0, 6 runs (107 atoms): 474 to 997 s each on 16 vCPUs (AMD EPYC, Intel Xeon).", "melt and quench of the insulator on the channel with PET-MAD, 10 runs (288 atoms): 1,169 to 2,552 s each on 16 vCPUs (AMD EPYC).", "r²SCAN relaxation of the stack in the DFT code, 10 runs (378 atoms): 394 to 1,116 s each on 16 vCPUs (AMD EPYC, Intel Xeon)."]}